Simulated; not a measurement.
{"formula": "Ca2SiO4", "space_group": "I4/mmm", "property": "relaxed structure and formation energy", "method": {"name": "r²SCAN", "program": "dft", "known_error": "On oxides and halides in our tests, it missed measured formation enthalpies by 0.07 eV per atom and volumes by 1% on average. Its competing phases and elements may have used one too. Put on one zero, their energies agreed within 0.13 meV per atom in nine of ten, but about one magnetic run in fifty ended in another state."}, "notes": ["A learned potential took the relaxation's first steps, and DFT finished it. No distortion of lower symmetry was looked for, except any that an order of spins or orbitals brings, so the crystal may be unstable against one.", "The hull is built from a list of measured and predicted phases of these elements, in the same method. Most of those were relaxed by a learned potential and then loosely by DFT, which in a few left the potential's cell as it was.", "A label such as O1 counts that element's sites, in the structure's order.", "The formation energy is relative to fcc Ca, diamond Si and O₂ molecules.", "The gap in r²SCAN is typically 20 to 30% too narrow, by our tests."], "values": {"formation_energy_eV_per_atom": -3.174, "energy_above_hull_meV_per_atom": 153, "cohesive_energy_eV_per_atom": 6.06, "band_gap_eV": 4.92, "gap_is_direct": false, "least_direct_gap_eV": 5.72, "density_g_per_cm3": 3.86, "volume_Å3_per_atom": 10.57, "magnetic_order": "none", "dimensions_of_bonding": 3, "is_polar": false, "nearest_neighbours_Å": {"Si–O": 1.78, "Ca–O": 2.31}, "neighbours": {"Ca": "9 O (1 at 2.31, 4 at 2.46 and 4 at 2.52 Å)", "Si": "6 O (4 at 1.78 and 2 at 1.81 Å) [SiO₆ octahedron]", "O1": "2 Si at 1.78 Å (180° apart) and 4 Ca at 2.46 Å", "O2": "1 Si at 1.81 Å and 5 Ca (1 at 2.31 and 4 at 2.52 Å)"}, "shortest_distances_of_other_pairs_Å": {"Ca–Si": 3.04, "Ca–Ca": 3.4, "Si–Si": 3.57}, "lowest_mixture_of_other_formulas": [{"formula": "Ca8Si5O18", "space_group": "Pbcn", "share_of_atoms": 0.633, "formation_energy_eV_per_atom": -3.312, "structure_is_from": "the Materials Project"}, {"formula": "Ca3SiO5", "space_group": "P-1", "share_of_atoms": 0.367, "formation_energy_eV_per_atom": -3.287, "structure_is_from": "the Materials Project"}], "energy_above_that_mixture_meV_per_atom": 129}, "measured": ["Measured on Ca2SiO4 (orthorhombic): density 2.97 g/cm³ (second of two orthorhombic forms listed).", "Measured on Ca2SiO4 (β, P21/c): density 3.28 g/cm³ (293 K).", "Measured on Ca2SiO4 (β (larnite), P21/c): density 3.31 g/cm³ (X-ray density).", "Measured on Ca2SiO4 (phase not stated): formation enthalpy -538 kcal/mol (298 K).", "Measured on Ca2SiO4 (monoclinic, P21/c): formation enthalpy -2255.2 kJ/mol (298 K).", "Measured on Ca2SiO4 (β-larnite, P21/c): formation enthalpy -2308 kJ/mol (298 K).", "Measured on Ca2SiO4 (P21/c): volume 12.36 Å³/atom (diffraction).", "Measured on Ca2SiO4 (P21/c): volume 14.02 Å³/atom (298 K, diffraction)."], "structure": {"cell": {"a": 3.567, "c": 11.637}, "sites": [["Ca", "4e", 0, 0, 0.3538], ["Si", "2a", 0, 0, 0], ["O", "4c", 0, 0.5, 0], ["O", "4e", 0, 0, 0.1553]], "relaxed_in": "r²SCAN", "before_relaxation": {"source": "a calculated one from the Materials Project", "space_group": "I4/mmm", "cell": {"a": 3.61, "c": 11.723}, "sites": [["Ca", "4e", 0, 0, 0.3538], ["Si", "2a", 0, 0, 0], ["O", "4c", 0, 0.5, 0], ["O", "4e", 0, 0, 0.1554]]}}, "notes_on_the_results": {"notes": ["Through its 9 O, Ca shares faces with 5 Ca and 4 Si, edges with 4 Ca, and corners with 8 Ca and 1 Si. Through its 6 O, Si shares faces with 8 Ca, and corners with 2 Ca and 4 Si (Si–O–Si 180°).", "The crystal lies 153 meV per atom above another structure of this formula, a measured one (COD 9014595) in space group Pnma. That structure has a formation energy of −3.327 eV per atom and 13.7 Å³ per atom, and is listed with 28 atoms in its primitive cell. On its own mesh of k-points, that structure's gap is 4.8 eV in r²SCAN.", "No moments survive from a start with parallel spins.", "The band gap is indirect, from the zone-boundary point k = (0.5, 0.5, 0) to the zone-boundary point k = (0, 0, 1). The least direct gap lies at the zone-boundary point k = (0, 0, 1). Here k is in the reciprocal axes of the conventional cell."]}, "run_times": {"relaxation_and_ground_state": ["r²SCAN single point, 2 runs (7 atoms): 4 s (512 k-points) and 6 s (147 k-points, spin-polarised) on 4 vCPUs (AMD EPYC).", "r²SCAN relaxation (7 atoms, 147 k-points, 5 steps): 6 s on 4 vCPUs (AMD EPYC).", "r²SCAN single point with band energies, 2 runs (7 atoms, 147 k-points): 3 s (bands at 12 k-points) and 6 s (bands at 87 k-points) on 4 vCPUs (AMD EPYC).", "Together these used 1.7 vCPU-minutes."]}}